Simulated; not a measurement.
{"formula": "AlTi3S6", "space_group": "P-1", "property": "band gap", "method": {"name": "HSE06, without phonons or spin–orbit coupling", "program": "dft", "known_error": "In our tests on 44 magnetic insulators of 3d metals, HSE06 missed the measured gap, mostly an edge of absorption, by 0.7 eV on average, and was usually too wide."}, "notes": ["Whether the gap is direct is judged in the zone of the magnetic cell, which is twice as large as the crystal's primitive cell and folds its bands.", "HSE06 can hold up moments and open a false gap in a compound that is really a metal, as many with one d electron or a mixed valence are.", "The remaining notes are on the crystal's structure and ground state.", "r²SCAN can choose the wrong magnetic order, or give one to a crystal that really has none."], "caution": "Some of these results are doubtful; see the notes after them.", "values": {"band_gap_eV": 0.52, "gap_type": "indirect", "least_direct_gap_eV": 0.84, "sizes_of_the_largest_moments_within_atomic_spheres_μB": {"Ti": 0.75}}, "structure": {"cell": {"a": 5.957, "b": 5.991, "c": 6.685, "alpha": 64.65, "beta": 63.93, "gamma": 60.26}, "sites": [["Al", "1a", 0, 0, 0], ["Ti", "1h", 0.5, 0.5, 0.5], ["Ti", "2i", 0.1605, 0.1999, 0.4788], ["S", "2i", 0.0868, 0.4041, 0.7608], ["S", "2i", 0.2394, 0.9102, 0.2551], ["S", "2i", 0.4044, 0.7637, 0.7474]], "relaxed_in": "r²SCAN", "starting_structure": "a calculated one from the Alexandria database"}, "ground_state": {"method": "r²SCAN", "program": "dft", "energy_above_hull_meV_per_atom": 59, "band_gap_eV": 0.05, "magnetic_order": "antiferromagnetic"}, "notes_on_the_results": {"notes": ["HSE06's state is the lower of two that were found with the d or f orbitals filled differently, by 4 meV per atom.", "The remaining notes are on the crystal's structure and ground state.", "The crystal's relaxation began in space group R-3 with 10 atoms in the primitive cell, and didn't keep that symmetry.", "Against the structure on which the magnetic orders were first compared, the lowest one's relaxation strains the crystal by up to 1.7% and shifts atoms by up to 0.14 Å.", "Calculated moments can open a gap as narrow as this crystal's in one that is really a metal, as r²SCAN's do in TaSe₂, though a real gap may also be wider."]}, "run_times": {"this_property": ["HSE06 single point with band energies, 3 runs (20 atoms, 18 k-points, spin-polarised): from 33 s to 70 s (both of those: bands at 10 k-points) on 16 vCPUs, summing to 2.7 min.", "PBEsol+U single point, 2 runs (20 atoms, 12 k-points, spin-polarised): 13 to 25 s each on 4 vCPUs (Intel Xeon).", "PBEsol+U search for the lowest filling of the orbitals (20 atoms, 12 k-points, spin-polarised, light settings): 4.0 min on 4 vCPUs (Intel Xeon).", "Together these used 61 vCPU-minutes."]}}